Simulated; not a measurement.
{"formula": "Mg2UMoO6", "space_group": "R3", "property": "orbital make-up of the electronic states", "method": {"name": "r²SCAN+U (U = 1 eV on uranium and 2.7 eV on Mo), with Löwdin's projections of the states", "program": "dft", "known_error": "We haven't tested it with a U on an f shell, and without a U another choice of orbitals often changes a share by 10 to 60% of itself, and typically moves a centre by 0.1 eV, or by 0.3 for an early metal's d and 0.7 for a metal's p."}, "notes": ["The DFT code projects the states on free atoms' orbitals, made orthogonal by Löwdin's method, and our own script averages over energy, so counts and shares are approximate.", "A shell's centre is the mean energy of the middle 80% of its filled states, over all its element's atoms, and its marks are the means around their 10% and 90% points. Its count includes its share of the bonds, so a formally empty shell has one too.", "What a shell has below the lowest energy that is counted, as in the 2s bands of N, O and F, is left out, so its count can be short.", "Energies are from the valence-band top, and states are counted down to −12 eV. A shell may have gaps between its marks, so its centre is a mean and needn't be a level. Weight in a distant band can pull a mark far out, and the centre too.", "The U lowers the filled states of the shell that it acts on and raises the empty ones, so these figures depend on its size.", "In reality the 5f states of U are much changed by spin–orbit coupling and by correlation, which are left out, so their figures are only a rough guide.", "The shares of the highest filled and the lowest empty state are means over any states that are degenerate with them. Those within 0.3 eV can differ, since a flatter band nearby can outweigh that state.", "The rest of the states lies in shells that aren't named, such as most elements' outer s, or in no orbital, as between the atoms. Most metals' empty p shells aren't projected on, so their neighbours' counts and shares take in part of that weight.", "The d shell of U is wide enough to take in part of the neighbours' states, so its weight in the filled states can be too high.", "The remaining notes are on the crystal's structure and ground state.", "The ground state's moments on uranium are the spins alone, without the orbital moments that spin–orbit coupling brings. The real moments on uranium, and their order, may be quite different, or they may vanish.", "The gap in r²SCAN+U may be too narrow, but a U on Mo or W can also open a gap in a crystal that is really a metal.", "r²SCAN+U can choose the wrong magnetic order, or give one to a crystal that really has none."], "caution": "The crystal's structure or ground state is in some doubt; see the notes after the results.", "values": {"filled_shells": {"U 6d": {"electrons_per_atom": 1.6, "centre_eV": -4.69, "lower_mark_eV": -5.8, "upper_mark_eV": -2.8}, "U 5f": {"electrons_per_atom": 2.6, "centre_eV": -1.77, "lower_mark_eV": -4.3, "upper_mark_eV": -0.2}, "Mo 4d": {"electrons_per_atom": 4.0, "centre_eV": -2.57, "lower_mark_eV": -5.6, "upper_mark_eV": -0.1}, "O 2p": {"electrons_per_atom": 5.0, "centre_eV": -3.49, "lower_mark_eV": -5.3, "upper_mark_eV": -2.0}}, "shares_within_0.3_eV_of_the_valence_band_top_percent": {"Mo 4d": 44, "U 5f": 27, "O 2p": 25, "U 6d": 1, "the rest": 3}, "shares_within_0.3_eV_of_the_conduction_band_bottom_percent": {"U 5f": 84, "O 2p": 8, "Mo 4d": 3, "the rest": 3}, "shares_of_the_highest_filled_state_percent": {"Mo 4d": 52, "O 2p": 37, "U 5f": 7, "U 6d": 1, "the rest": 3}, "shares_of_the_lowest_empty_state_percent": {"U 5f": 83, "Mo 4d": 8, "O 2p": 4, "the rest": 5}, "other_spins_edge_below_the_valence_band_top_eV": 1.67, "other_spins_edge_above_the_conduction_band_bottom_eV": 0.26, "top_and_bottom_have_opposite_spins": false}, "structure": {"cell": {"a": 5.373, "c": 14.412}, "sites": [["Mg", "3a", 0, 0, 0], ["Mg", "3a", 0, 0, 0.4986], ["U", "3a", 0, 0, 0.2078], ["Mo", "3a", 0, 0, 0.7044], ["O", "9b", 0.0049, 0.7003, 0.1077], ["O", "9b", 0.0111, 0.3046, 0.6079]], "relaxed_in": "r²SCAN+U (U = 1 eV on uranium and 2.7 eV on Mo)", "starting_structure": "a calculated one from the Alexandria database"}, "ground_state": {"method": "r²SCAN+U", "program": "dft", "energy_above_hull_meV_per_atom": 43, "magnetic_order": "ferromagnetic"}, "notes_on_the_results": {"notes": ["The remaining notes are on the crystal's structure and ground state.", "The electrons with a U may settle in several states, and this is the lowest that a search found in this cell."]}, "run_times": {"this_property": ["r²SCAN+U single point with density of states (10 atoms, 6×6×6 k-mesh, 13×13×13 k-mesh for the density of states, spin-polarised): 77 s on 16 vCPUs (Intel Xeon)."]}}